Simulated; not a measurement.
{"step": "CHCHCCHO* → CHCHCCH* + O*", "face": "Ir(100)", "about": "Part of a network of reactions for the thermal atomic layer deposition of Ir on itself. The slab was cut from the crystal at rev-vdW-DF2's lattice (a = 3.859 Å), and is 7.7 Å thick, with its lowest 60% of atoms held. In rev-vdW-DF2 its surface energy is 22% above that of the lowest face that was tried, (111). In rev-vdW-DF2's tests of this slab with Cl, CO and an adatom, a finer k-mesh than the energies' moved an energy of adsorption by up to 0.009 eV (0.5%), a wider cell (where the site was the same) by 0.02 eV (0.9%), and more held layers by 0.06 eV (3.3%), where the percentages are of those energies' mean size. This face is as it was cut. A real clean Ir(100) takes on a denser, nearly hexagonal top layer, which many adsorbates undo, and which wasn't calculated.", "method": "Plane-wave PAW DFT in our DFT code. rev-vdW-DF2 made the structures and vibrations, from starts that learned potentials proposed, and r²SCAN+rVV10, optB88-vdW and RPBE are single points on those structures. optB88-vdW is close kin to rev-vdW-DF2, so their agreement shows little, and RPBE has no dispersion, so it binds large fragments too weakly. A star marks what is adsorbed. Each fragment is alone in its cell on a clean face, where a film that grows is crowded and rough. Energies are electronic, with no zero-point energy unless they say so. The slab is Ir80, with its lowest 48 atoms held, in a cell of 1.19 nm² by 25 Å, with a dipole correction. Its k-mesh is 2×2 shifted for structures and 3×3 shifted for energies, which are extrapolated from a Gaussian smearing of 0.2 eV. Each energy had a search for lower electronic states. rev-vdW-DF2's also tested for a magnet, and the other methods have spin only where it found one. Wavenumbers are with the slab held still, so by the reduced mass the stretch of a bond to one of its atoms is too low, by up to about half where that atom is much the lighter. Reactants and products are each at their lowest found, and apart, from runs that aren't among those timed here. Atoms count as bonded within 1.22 times the sum of their covalent radii plus 0.1 Å, and hollows of different stacking aren't told apart.", "search": "The learned potential PET-MAD began 18 scans and 40 guesses with the bonds half made, and refined the lowest, which it also tried at 24 other places. Another learned potential climbed from 32 copies of the lowest tops. DFT tried 3 of the lowest paths, and a lower one may exist. Moves between sites and conformers are taken to be faster than the step. One calculator jumped between all these structures, which is the likely cause of any warning on its trajectory's energy.", "known_errors": ["Against 15 barriers of small molecules on Ru, Rh, Ir and NiAl, derived from measurements (three are those of functionals that match molecular beams, one of them RPBE), the mean absolute error was 0.41 eV (46% of the mean size) in rev-vdW-DF2, 0.50 (55%) in r²SCAN+rVV10, 0.35 (39%) in optB88-vdW and 0.16 (18%) in RPBE. On average rev-vdW-DF2 put the 7 from the gas 0.56 eV (77%) too low, the 5 splittings on the surface 0.29 eV (31%) too low and the 3 recombinations 0.28 eV (22%) too high. In rev-vdW-DF2, 29 differences between them of over 0.2 eV (0.87 on average) were 58% off, and 86% had the right sign. So rev-vdW-DF2 missed our pass mark (0.2 eV and 25%, with differences under 50% off and 85% right in sign). RPBE met it. Trends between faces are barely tested. No measured case had a halogen, a precursor or a large ligand, or was on Mo or a silicide.", "A random 162 steps were searched again on PET-MAD alone, about three times as hard and from another seed. In rev-vdW-DF2 its top was over 0.1 eV lower (about 14% of a typical barrier) in 24, and that much higher in 11. Only 10 of the lower ones were converged saddles that lead to the products, and those were at most 0.5 eV lower.", "As a test of the program alone, VASP made r²SCAN+rVV10 single points on the same structures for 1099 steps of smaller fragments without spin. Its barriers differed from our DFT code's by a mean 0.004 eV (0.6% of their mean size), and by at most 0.03."], "outcome": "The top is a saddle that was converged on DFT's forces, with a negative curvature along its mode. DFT relaxations from its two sides gave the structures before and after it. Those could stop at 0.05 eV/Å, so either may be a shelf and no true minimum.", "top_above_the_reactants_eV": {"rev-vdW-DF2": 1.12, "r²SCAN+rVV10": 1.26, "optB88-vdW": 1.09, "RPBE": 1.09, "range": "0.17 eV, 15% of their mean size (0.17 eV without RPBE)"}, "reaction_energy_eV": {"rev-vdW-DF2": 0.0, "r²SCAN+rVV10": 0.09, "optB88-vdW": 0.01, "RPBE": -0.04, "range": "0.13 eV, of values near zero (0.09 eV without RPBE)", "signs": "differ, but only by RPBE's"}, "rates": {"about": "By transition-state theory, at kT/h over the highest in free energy of the top and the two sides, with no tunnelling, diffusion or count of equivalent paths. Where two fragments meet, a constant is per site, and is to be multiplied by both coverages. The adsorbate's atoms vibrate harmonically on a rigid slab, with imaginary modes and those under 50 cm⁻¹ raised to that, which understates the entropy of what is loosely bound.", "°C": [200, 300, 400], "forward": {"rev-vdW-DF2_zero_point_change_to_the_top_eV": -0.09, "rev-vdW-DF2_prefactor_over_the_top_at_300_°C_per_s": "1.0e+13", "log10_rate_constant_per_s": {"rev-vdW-DF2": [1.9, 3.9, 5.3], "r²SCAN+rVV10": [0.5, 2.7, 4.3], "optB88-vdW": [2.3, 4.2, 5.6], "RPBE": [2.2, 4.2, 5.5], "range": [1.8, 1.5, 1.3], "range_without_RPBE": [1.8, 1.5, 1.3]}}, "backward": {"rev-vdW-DF2_zero_point_change_to_the_top_eV": -0.01, "rev-vdW-DF2_prefactor_over_the_top_at_300_°C_per_s": "8.1e+12", "log10_rate_constant_per_s": {"rev-vdW-DF2": [1.0, 3.1, 4.6], "r²SCAN+rVV10": [0.5, 2.7, 4.3], "optB88-vdW": [1.5, 3.5, 5.0], "RPBE": [0.9, 3.0, 4.5], "range": [1.0, 0.8, 0.7], "range_without_RPBE": [1.0, 0.8, 0.7]}}}, "in_rev-vdW-DF2": {"apart": {"CHCHCCHO*": "C to 2 Ir (×2); C to 1 Ir (×2); O to 2 Ir", "CHCHCCH*": "C to 2 Ir (×3); C to 1 Ir", "O*": "O to 2 Ir"}, "along_the_path": {"before": {"eV_against_the_top_on_the_structures_mesh": -0.94, "parting_C6–O8_Å": 1.38, "bonded": "C to 2 Ir (×2); C to 1 Ir; O to 2 Ir"}, "top": {"eV_against_the_top_on_the_structures_mesh": 0.0, "parting_C6–O8_Å": 2.17, "bonded": "C to 2 Ir (×2); C to 1 Ir (×2); O to 2 Ir"}, "after": {"eV_against_the_top_on_the_structures_mesh": -0.07, "parting_C6–O8_Å": 2.67, "bonded": "C to 2 Ir (×2); C to 1 Ir (×2); O to 2 Ir"}}, "at_the_top": {"bonds_to_the_slab_Å": {"C1–Ir(s)": [2.04, 2.16], "C3–Ir(s)": [2.37], "C5–Ir(s)": [2.01, 2.19], "C6–Ir(s)": [1.97], "O8–Ir(s)": [1.97, 1.98]}, "own_bonds_Å": {"C1–H2": 1.1, "C1–C3": 1.42, "C3–H4": 1.1, "C3–C5": 1.47, "C5–C6": 1.38, "C6–H7": 1.09}, "bader_charge_e": -1.03, "bader_charges_e": {"C1": -0.23, "H2": 0.07, "C3": -0.05, "H4": 0.08, "C5": -0.2, "C6": -0.08, "H7": 0.14, "O8": -0.76}, "work_function_eV": {"clean": 5.81, "with_it": 5.13}, "d_band_centre_of_the_bonded_atoms_when_clean_eV": -2.02, "largest_move_of_a_slab_atom_Å": 0.2, "wavenumbers_cm-1": "260i 160 252 298 314 371 385 470 512 534 554 625 739 775 865 892 956 1079 1190 1275 1389 3019 3039 3136", "structure_Å": "C1 0.00 0.00 1.64; H2 0.87 -0.04 2.31; C3 -1.16 -0.73 2.04; H4 -1.11 -1.43 2.88; C5 -2.49 -0.32 1.57; C6 -3.39 0.65 1.92; H7 -3.79 1.08 2.84; O8 -5.38 -0.08 1.44; Ir(s) -0.02 -1.53 0.12; Ir(s) -0.02 1.30 0.07; Ir(s) -2.77 -1.57 0.03; Ir(s) -2.80 1.34 0.18; Ir(s) -5.51 -1.53 0.10; Ir(s) -5.55 1.34 0.09"}}, "run_times": ["a search for a fragment's poses with the learned potential PET-MAD (88 atoms): 917 s on 16 vCPUs (AMD EPYC).", "a search for a step's saddles with the learned potential PET-MAD (88 atoms): 2,672 s on 16 vCPUs (Intel Xeon).", "rev-vdW-DF2 search for a saddle and its ends in our DFT code, with the learned potential PET-MAD choosing the steps (88 atoms): 2,837 s on 16 vCPUs (Intel Xeon).", "rev-vdW-DF2 relaxation of a slab in our DFT code (80 atoms): 58 s on 16 vCPUs (Intel Xeon).", "rev-vdW-DF2 single point on a slab in our DFT code, with a search for lower electronic states, 3 runs (80 to 88 atoms): 29 to 658 s each on 16 vCPUs (AMD EPYC).", "r²SCAN+rVV10 single point on a slab in our DFT code, with a search for lower electronic states, 2 runs (80 to 88 atoms): 193 to 455 s each on 16 vCPUs (AMD EPYC, Intel Xeon).", "optB88-vdW single point on a slab in our DFT code, with a search for lower electronic states, 2 runs (80 to 88 atoms): 49 to 114 s each on 16 vCPUs (AMD EPYC).", "RPBE single point on a slab in our DFT code, with a search for lower electronic states, 2 runs (80 to 88 atoms): 56 to 128 s each on 16 vCPUs (AMD EPYC, Intel Xeon).", "searches for saddles and their ends with a learned potential, and not DFT (88 atoms): 26 s on one shared H100.", "rev-vdW-DF2 force constants of an adsorbate by finite differences in our DFT code, 2 runs (88 atoms): 476 to 623 s each on 16 vCPUs (AMD EPYC, Intel Xeon)."]}